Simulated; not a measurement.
{"formula": "AsP3", "space_group": "Cm", "property": "electronic permittivity and Born charges", "method": {"name": "HSE06 perturbation theory, with the ions held, on the structure from r²SCAN+rVV10", "program": "dft", "known_error": "In our tests of HSE06 on 19 crystals without moments, the electronic permittivity was typically 2% from the measured one, and at worst 35% too low."}, "notes": ["The indices and the reflectance, at normal incidence, hold well below the gap and above the vibrations, and the polarisability is by Clausius and Mossotti's relation. A single permittivity is a mean over directions, and the single index and the reflectance follow from the mean electronic permittivity. The principal indices are listed lowest first, and the birefringence is their spread.", "Tensors have x along a and y in the plane of a and b, and a Born tensor is that of the atom at its site's listed position, with a row for each direction of the field. An element's sites are numbered in the structure's order.", "The structure's stability wasn't tested in HSE06."], "caution": "Some of these results are doubtful; see the notes after them.", "values": {"electronic_permittivity": 8.87, "refractive_index": 2.98, "principal_refractive_indices": [2.311, 3.259, 3.261], "birefringence": 0.951, "reflectance_below_the_gap": 0.247, "electronic_polarisability_Å3_per_formula_unit": 15.6, "electronic_permittivity_tensor": [[6.81, 0, -2.37], [0, 10.6, 0], [-2.37, 0, 9.15]], "born_charges_e": [{"site": "As", "mean": 0.39, "tensor": [[0.33, 0, -0.04], [0, 0.46, 0], [-0.04, 0, 0.37]]}, {"site": "P1", "mean": -0.13, "tensor": [[-0.16, 0, 0.19], [0, -0.07, 0], [0.05, 0, -0.16]]}, {"site": "P2", "mean": -0.01, "tensor": [[-0.09, 0, -0.1], [0, 0.02, 0], [-0.08, 0, 0.03]]}, {"site": "P3", "mean": -0.25, "tensor": [[-0.09, 0, -0.05], [0, -0.41, 0], [0.07, 0, -0.24]]}]}, "structure": {"cell": {"a": 10.968, "b": 3.35, "c": 5.804, "beta": 121.92}, "sites": [["As", "2a", 0, 0, 0], ["P", "2a", 0.1423, 0, 0.8021], ["P", "2a", 0.5143, 0, 0.5098], ["P", "2a", 0.6437, 0, 0.3128]], "relaxed_in": "r²SCAN+rVV10", "starting_structure": "a calculated one from the Alexandria database"}, "ground_state": {"method": "r²SCAN+rVV10", "program": "dft", "energy_above_hull_meV_per_atom": 61, "magnetic_order": "none"}, "notes_on_the_results": {"notes": ["Those differ slightly, which adds to the error of any difference between the runs, and can by itself fail a check.", "The field's first k-mesh was too coarse, so HSE06's response is from a finer one.", "Light that passes straight through the layers has indices of 3.259 and 3.261, which differ by 0.002.", "Where the gap without exact exchange is narrow or closed, as it is here, HSE06's electronic permittivity can be far off.", "The remaining notes are on the crystal's structure and ground state.", "In r²SCAN+rVV10, a gap as narrow as this crystal's is often half the real one, or less."]}, "run_times": {"this_property": ["HSE06 single point (4 atoms, 96 k-points): 14 s on 16 vCPUs (AMD EPYC).", "HSE06 DFPT permittivity and Born charges with their ground state (4 atoms, 96 k-points): 7.1 min on 16 vCPUs (AMD EPYC).", "HSE06 DFPT permittivity and Born charges with their ground state (4 atoms, 432 k-points, further k-points of its own for the field's response): 2.0 min on 32 vCPUs (AMD EPYC).", "Together these used 3.0 vCPU-hours."]}}